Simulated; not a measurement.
{"formula": "Ba4Re2O9(BO3)", "space_group": "Cm", "property": "relaxed structure and formation energy", "method": {"name": "r²SCAN", "program": "dft", "known_error": "On oxides and halides in our tests, it missed measured formation enthalpies by 0.07 eV per atom and volumes by 1% on average. Its competing phases and elements may have used any of our builds. Put on one zero, their energies agreed within 0.13 meV per atom in nine of ten, but about one magnetic run in fifty ended in another state."}, "notes": ["A learned potential took the relaxation's first steps, and DFT finished it. No distortion of lower symmetry was looked for, except any that an order of spins or orbitals brings, so the crystal may be unstable against one.", "The values with spin–orbit coupling rest on a further run, with no atom moved and the spins started along c. All the others leave it out.", "The hull is built from a list of measured and predicted phases of these elements, in the same method. Most of those were relaxed by a learned potential and then loosely by DFT, which in a few left the potential's cell as it was.", "In our tests the cohesive energies of 22 transition metals missed by 0.4 eV per atom on average, and a compound carries its elements' errors in proportion.", "A label such as Ba1 counts that element's sites, in the structure's order.", "The formation energy is relative to bcc Ba, hcp Re, α-rhombohedral B and O₂ molecules.", "Our list of phases has no other structure of this formula, so none was compared.", "Its gap is called direct or indirect in the zone of the magnetic cell, which is twice as large as the crystal's primitive cell and folds its bands.", "The magnetic orders were compared without spin–orbit coupling, which is strong on Re, and can change which is lowest.", "r²SCAN can choose the wrong magnetic order, or give one to a crystal that really has none."], "caution": "Some of these results are doubtful; see the notes after them.", "values": {"formation_energy_eV_per_atom": -2.608, "energy_above_hull_meV_per_atom": 0, "cohesive_energy_eV_per_atom": 5.95, "band_gap_eV": 0.53, "gap_is_direct": false, "least_direct_gap_eV": 0.6, "density_g_per_cm3": 6.81, "volume_Å3_per_atom": 14.42, "magnetic_order": "antiferromagnetic", "kind_of_order_is_decided_in_this_method": true, "net_moment_μB_per_formula_unit": 0.0, "formation_energy_with_spin_orbit_eV_per_atom": -2.602, "band_gap_with_spin_orbit_eV": 0.48, "dimensions_of_bonding": 3, "is_polar": true, "nearest_neighbours_Å": {"B–O": 1.38, "Re–O": 1.76, "Ba–O": 2.66}, "neighbours": {"Ba1 and Ba4": "12 O at 2.66 to 3.23 Å [distorted BaO₁₂ cuboctahedron]", "Ba2": "12 O (11 at 2.82 to 3.09 and 1 at 3.48 Å) [BaO₁₂ anticuboctahedron]", "Ba3": "12 O at 2.72 to 3.23 Å [BaO₁₂ anticuboctahedron]", "Re1": "6 O (5 at 1.76 to 1.85 and 1 at 2.52 Å) [ReO₅ square pyramid]", "Re2": "6 O (4 at 1.78 to 1.82 and 2 at 2.43 Å)", "B": "3 O (1 at 1.38 and 2 at 1.40 Å)", "O1 and O5": "1 Re at 1.78 to 1.85 Å and 4 Ba (3 at 2.66 to 2.95 and 1 at 3.23 to 3.48 Å)", "O2 and O7": "1 B at 1.38 to 1.40 Å, 1 Re at 2.43 to 2.52 Å (B–O–Re 143 to 147°) and 4 Ba at 2.82 to 3.23 Å", "O3, O4, O6 and O8": "1 Re at 1.76 to 1.82 Å and 4 Ba at 2.67 to 3.23 Å"}, "shortest_distances_of_other_pairs_Å": {"Ba–B": 2.92, "Ba–Re": 3.5, "Ba–Ba": 3.75}, "lowest_mixture_of_other_formulas": [{"formula": "Ba3Re2O9", "space_group": "R-3m", "share_of_atoms": 0.316, "formation_energy_eV_per_atom": -2.509, "structure_is_from": "the Materials Project"}, {"formula": "Ba3(BO3)2", "space_group": "C2/c", "share_of_atoms": 0.289, "formation_energy_eV_per_atom": -3.026, "structure_is_from": "our own calculations"}, {"formula": "BaRe2O8", "space_group": "P31m", "share_of_atoms": 0.248, "formation_energy_eV_per_atom": -2.205, "structure_is_by_analogy": true}, {"formula": "Ba11Re4O24", "space_group": "I4_1/a", "share_of_atoms": 0.147, "formation_energy_eV_per_atom": -2.668, "structure_is_by_analogy": true}], "energy_above_that_mixture_meV_per_atom": -2}, "structure": {"cell": {"a": 10.413, "b": 5.721, "c": 9.966, "beta": 112.6}, "sites": [["Ba", "2a", 0, 0, 0], ["Ba", "2a", 0.1837, 0, 0.4861], ["Ba", "2a", 0.428, 0, 0.2567], ["Ba", "2a", 0.6223, 0, 0.7536], ["Re", "2a", 0.7196, 0, 0.1483], ["Re", "2a", 0.8945, 0, 0.6073], ["B", "2a", 0.3802, 0, 0.8341], ["O", "2a", 0.055, 0, 0.7608], ["O", "2a", 0.4675, 0, 0.979], ["O", "2a", 0.7058, 0, 0.5316], ["O", "2a", 0.8987, 0, 0.257], ["O", "4b", 0.1494, 0.2748, 0.2353], ["O", "4b", 0.2234, 0.2765, 0.0196], ["O", "4b", 0.3417, 0.2089, 0.7557], ["O", "4b", 0.4303, 0.2527, 0.5122]], "relaxed_in": "r²SCAN", "before_relaxation": {"source": "a guess, made by putting other elements into another crystal's structure, and relaxing or resizing it with learned potentials", "space_group": "Cm", "cell": {"a": 10.528, "b": 5.685, "c": 9.988, "beta": 112.22}, "sites": [["Ba", "2a", 0, 0, 0], ["Ba", "2a", 0.1799, 0, 0.482], ["Ba", "2a", 0.424, 0, 0.2453], ["Ba", "2a", 0.622, 0, 0.7571], ["Re", "2a", 0.7227, 0, 0.1525], ["Re", "2a", 0.8905, 0, 0.6062], ["B", "2a", 0.375, 0, 0.8307], ["O", "2a", 0.0486, 0, 0.76], ["O", "2a", 0.4595, 0, 0.9746], ["O", "2a", 0.7045, 0, 0.5331], ["O", "2a", 0.9003, 0, 0.259], ["O", "4b", 0.1494, 0.2746, 0.2361], ["O", "4b", 0.2226, 0.276, 0.0212], ["O", "4b", 0.3364, 0.21, 0.7525], ["O", "4b", 0.4261, 0.2576, 0.5107]]}}, "notes_on_the_results": {"notes": ["Through its 12 O, each Ba shares faces with 7 Ba, 3 to 4 Re and 0 to 1 B, edges with 0 to 2 B, and corners with 9 Ba, 0 to 3 Re and 0 to 2 B. Through its 6 O, Re1 shares faces with 7 Ba, and corners with 3 Ba and 1 B. Through its 6 O, Re2 shares faces with 7 Ba, and corners with 3 Ba and 2 B. Through its 3 O, B shares a face with 1 Ba, edges with 3 Ba, and corners with 3 Ba and 3 Re.", "The relaxed crystal is itself among the listed phases, one built by analogy with a form of Ba₄CoRe₂O₁₂.", "Without a U, the gap in r²SCAN of a compound with moments on an open d shell can be several times too narrow."]}, "run_times": {"relaxation_and_ground_state": ["The learned potential PET-MAD, first guess at the structure, which DFT may not use (19 atoms): 14 s on 4 vCPUs (AMD EPYC).", "r²SCAN single point, 2 runs (19 atoms): 18 s (60 k-points, light settings) and 31 s (32 k-points, spin-polarised) on 4 vCPUs (Intel Xeon).", "r²SCAN single point, 12 runs (spin-polarised): from 17 s (19 atoms, 60 k-points, light settings) to 2.1 min (38 atoms, 96 k-points) on 16 vCPUs, summing to 7.5 min.", "r²SCAN relaxation (19 atoms, 160 k-points, spin-polarised, 9 steps): 48 s on 16 vCPUs (Intel Xeon).", "r²SCAN single point with band energies, 4 runs (38 atoms, spin-polarised): from 59 s (30 k-points, bands at 13 k-points) to 6.5 min (96 k-points, bands at 170 k-points) on 16 vCPUs (Intel Xeon), summing to 14 min.", "r²SCAN+SOC single point with band energies (38 atoms, 30 k-points, bands at 13 k-points): 2.8 min on 16 vCPUs (Intel Xeon).", "Together these used 6.8 vCPU-hours."]}}